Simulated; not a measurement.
{"formula": "Zr4RhZn", "space_group": "P4/mmm", "property": "shifts of the vibrations at Γ with pressure", "method": {"name": "harmonic modes at Γ, from force constants by perturbation theory in r²SCAN, in cells with 2% less and more volume, with the shape and atoms relaxed", "program": "The DFT code, with our own scripts for the modes and their slopes", "known_error": "In our only test on a metal, Sb, the slope was nearly twice the measured one, while in 14 insulators without moments, half of 62 measured slopes, all under 10 cm⁻¹ per GPa, were met within 0.4."}, "notes": ["A Grüneisen parameter is −d ln ν/d ln V, and a slope is that times the frequency over the bulk modulus, both at zero pressure and 0 K.", "In our tests, two codes' Grüneisen parameters differed by up to 0.15 for lines above 170 cm⁻¹, and mostly by up to 0.4 for those from 90 to 150, and none under 90 was compared. For a line near 90 cm⁻¹ that pressure softens fast, they were −5.9 and −4.4.", "In our tests on 20 non-magnetic metals in r²SCAN, 1.5 times the k-points along each axis changed the highest line's Grüneisen parameter by 3% or less in 18, and by 10 and 14% in the other two.", "The k-points can move a metal's low modes far: in our tests a denser mesh raised one by half in one metal, and made a large imaginary one real in another."], "caution": "Some of these results are doubtful; see the notes after them.", "values": {"highest_mode_slope_cm-1_per_GPa": 2.2, "highest_mode_gruneisen_parameter": 1.18, "least_gruneisen_parameter_of_modes_from_50_cm-1": 1.18, "modes": [{"frequency_cm-1": 77, "symmetry": "Eg", "allowed_in": "Raman", "gruneisen_parameter": 2.0, "slope_cm-1_per_GPa": 1.3, "kinetic_energy_and_motion": "Zr 100%"}, {"frequency_cm-1": 95, "symmetry": "Eu", "allowed_in": "infrared", "gruneisen_parameter": 1.6, "slope_cm-1_per_GPa": 1.3, "kinetic_energy_and_motion": "Rh 65%, Zn 19%, Zr 17%"}, {"frequency_cm-1": 104, "symmetry": "A2u", "allowed_in": "infrared", "gruneisen_parameter": 1.4, "slope_cm-1_per_GPa": 1.2, "kinetic_energy_and_motion": "Rh 46%, Zn 39%"}, {"frequency_cm-1": 137, "symmetry": "Eu", "allowed_in": "infrared", "gruneisen_parameter": 2.0, "slope_cm-1_per_GPa": 2.3, "kinetic_energy_and_motion": "Zr 47%, Zn 38%, Rh 15%"}, {"frequency_cm-1": 142, "symmetry": "A1g", "allowed_in": "Raman", "gruneisen_parameter": 1.6, "slope_cm-1_per_GPa": 1.9, "kinetic_energy_and_motion": "Zr 100%"}, {"frequency_cm-1": 144, "symmetry": "A2u", "allowed_in": "infrared", "gruneisen_parameter": 1.9, "slope_cm-1_per_GPa": 2.2, "kinetic_energy_and_motion": "Zr 36%, Rh 33%, Zn 31%"}, {"frequency_cm-1": 159, "symmetry": "Eg", "allowed_in": "Raman", "gruneisen_parameter": 1.2, "slope_cm-1_per_GPa": 1.6, "kinetic_energy_and_motion": "Zr 100%"}, {"frequency_cm-1": 181, "symmetry": "Eu", "allowed_in": "infrared", "gruneisen_parameter": 1.78, "slope_cm-1_per_GPa": 2.7, "kinetic_energy_and_motion": "Zr 68%, Zn 32%"}, {"frequency_cm-1": 203, "symmetry": "A2u", "allowed_in": "infrared", "gruneisen_parameter": 1.74, "slope_cm-1_per_GPa": 3.0, "kinetic_energy_and_motion": "Zr 81%, Zn 18%"}, {"frequency_cm-1": 226, "symmetry": "A1g", "allowed_in": "Raman", "gruneisen_parameter": 1.18, "slope_cm-1_per_GPa": 2.2, "kinetic_energy_and_motion": "Zr 100%"}], "bulk_modulus_GPa": 120, "percent_change_of_axes_for_1_percent_of_volume": {"a": 0.28, "c": 0.44}}, "structure": {"cell": {"a": 3.311, "c": 10.842}, "sites": [["Zr", "2g", 0, 0, 0.3397], ["Zr", "2h", 0.5, 0.5, 0.1501], ["Rh", "1a", 0, 0, 0], ["Zn", "1d", 0.5, 0.5, 0.5]], "relaxed_in": "r²SCAN", "starting_structure": "a guess, made by putting other elements into another crystal's structure, and relaxing or resizing it with learned potentials"}, "ground_state": {"method": "r²SCAN", "program": "dft", "energy_above_hull_meV_per_atom": 0, "magnetic_order": "none"}, "notes_on_the_results": {"notes": ["If it's really a metal, free electrons largely hide the infrared lines.", "A separate calculation of its harmonic spectrum, by frozen waves, found no imaginary mode at its own wavevectors."]}, "run_times": {"this_property": ["r²SCAN relaxation in a fixed cell, 5 runs (6 atoms, 726 k-points): from 8 s (1 step) to 16 s (2 steps) on 16 vCPUs (Intel Xeon), summing to 52 s.", "r²SCAN DFPT Γ-point phonons with their ground state, 3 runs (6 atoms, 726 k-points): 3.3 to 4.3 min each on 16 vCPUs (Intel Xeon), summing to 12 min.", "Together these used 3.4 vCPU-hours."]}}